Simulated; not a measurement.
{"material": "amorphous SiO₂/largely crystalline HfO₂ with an oxide layer of 75% Y and 25% Sr", "family": "dipole layers between amorphous silica and largely crystalline hafnia", "design": {"dopant": "Sr", "codopant": "Y", "share": 75}, "added_cations_1e14_per_cm2": {"Sr": 1.81, "Y": 5.44}, "method": "Learned potentials made this structure. NEP89 quenched the two films, and PET-MAD relaxed them, and then, with every mass set to 25 u, melted the middle of the stack at 5000 K, held it at 3200 K for 4.5 ps, cooled it to 1400 K in 9 ps and then to 100 K, and relaxed it. r²SCAN at 500 eV (PAW, Γ point, dipole correction) then relaxed it for up to 12 steps, towards 0.12 eV/Å. Atoms tagged 0 stayed where the potentials put them, and those tagged 2 moved as one body. The undoped stacks' and crystalline oxides' values were calculated beforehand in the DFT code, with the same PAW files. A threshold shift is the vacuum step of a blank, which is the same stack with a layer of HfO₂, less this stack's.", "check_against_measurements": "This method missed its check: for six elements, differences between mean shifts were 0.32 V off, where 0.25 was allowed and predicting no change gives 0.44. That supports a large change's direction, and not its size. The other quantities are unchecked. Measured with Sr alone, in other stacks: the most negative of five caps of unknown dose (Kirsch et al., Applied Physics Letters, 2008), whose shifts were 0.25 to 0.6 V in size (Sivasubramani et al., VLSI Symposium 2007). Measured with Y alone, in other stacks: −0.14 V for 0.1 nm of its oxide, and −0.22 V for 0.7 nm (Zheng et al., IEEE Transactions on Electron Devices, 2022).", "limits": "There is no silicon channel, gate metal or fixed charge, and the layer was put at the interface by hand. The potentials have no explicit long-range electrostatics. PET-MAD's energies favour large dipoles more than r²SCAN's do, so it probably exaggerates differences between layers. The slab's free faces can set its gap. The melt's height is fixed by an assumed volume for each oxide, which the added thickness mostly repeats.", "note": "This is one small glass. Its step scatters from glass to glass by 0.6 to 1.2 V, depending on the layer, so only the mean of many is a prediction. A state's shares are as the DFT code divides it among the atoms, and another division would give other shares.", "zero_of_the_shifts": "The blank only adds HfO₂ to HfO₂, which should shift nothing, yet its vacuum step lies 0.26 ± 0.05 V from that of the stack with no layer, for an unknown cause. So the zero of these shifts is unsure by about that much, and those from the blank were mostly more negative than the measured ones.", "threshold_shift_of_all_cells_V": {"mean": -0.587, "standard_error": 0.08, "cells": 128, "mean_from_the_stack_with_no_layer": -0.322}, "r2SCAN": {"vacuum_step_hafnia_less_silica_eV": 0.17, "slab_gap_eV": 3.936, "highest_filled_state_shares": {"Si": 0.0, "O": 0.96, "Hf": 0.04, "Sr": 0.0, "Y": 0.0}, "lowest_empty_state_shares": {"Si": 0.22, "O": 0.67, "Hf": 0.02, "Sr": 0.02, "Y": 0.07}, "threshold_shift_V": -1.696, "largest_force_left_eV_per_angstrom": 0.113, "dopants": {"Sr": {"effective_coordination_number": 4.56, "oxygen_bond_angstrom": 2.532, "share_of_its_oxygens_on_Si": 0.78, "share_of_its_oxygens_on_Hf": 0.44}, "Y": {"effective_coordination_number": 5.41, "oxygen_bond_angstrom": 2.273, "share_of_its_oxygens_on_Si": 0.45, "share_of_its_oxygens_on_Hf": 0.59}}, "Si_O_Si_bridges": 41, "oxygens_on_one_Si": 14, "O_O_bonds": 0}, "structure_from_the_learned_potentials": {"cell_angstrom": [10.5, 10.5, 29.0], "elements": "Si Si O O Si O Si O Si Si O O O O O O Si O O Si O O Si O O O O O Si O O O O Si O O Si Si O O Si O Si Si O O Si Si O O O O O O Si O O O O O O O Si O O Si O Si Si O O Si O O O Hf Hf O Hf Hf O Hf Hf O O O O O O Hf O O O O O O O O O Hf Hf O O O Hf Hf O O O Hf O O O O Hf O Hf O O Hf Hf O Hf Hf Hf Hf O O O O O Hf O Hf O O O O O Hf O O O Hf Sr O O O O Y O O Y Y Y Y O O O Y O Sr O", "tags": "1010111100011110001000011011000000011001111000111010100111000110000100011122122211121221221112212221211211121222212111221211212111222211212111221111111111111111111", "positions_angstrom": [[6.788, 0.805, 13.999], [3.743, 7.962, 6.049], [0.247, 10.382, 13.688], [6.683, 7.696, 7.944], [8.561, 6.687, 14.339], [1.195, 7.781, 9.422], [7.886, 9.347, 10.855], [2.713, 5.674, 9.141], [7.82, 4.75, 7.102], [2.595, 2.684, 7.378], [5.491, 1.182, 6.215], [2.931, 10.243, 12.805], [9.107, 3.609, 11.481], [8.578, 0.195, 11.256], [6.702, 9.658, 9.747], [7.615, 5.301, 8.62], [2.109, 6.927, 8.358], [10.08, 1.79, 8.215], [6.463, 6.691, 10.401], [6.416, 6.373, 8.828], [4.412, 10.348, 8.177], [3.906, 3.559, 7.698], [4.159, 0.345, 6.641], [9.208, 8.349, 10.384], [4.624, 8.485, 11.712], [9.396, 4.462, 6.939], [5.535, 10.472, 13.318], [4.677, 0.428, 10.781], [6.806, 7.455, 6.332], [1.114, 6.364, 7.226], [6.284, 1.548, 8.712], [2.072, 2.208, 8.815], [2.573, 7.153, 5.197], [4.028, 4.717, 8.819], [5.128, 5.672, 8.166], [2.215, 0.893, 15.152], [10.394, 8.766, 9.285], [6.64, 1.864, 7.146], [7.368, 5.939, 6.077], [4.262, 9.455, 16.196], [1.909, 10.151, 14.126], [9.342, 8.073, 13.962], [9.552, 9.556, 14.54], [9.496, 8.738, 6.404], [3.752, 9.564, 5.749], [1.523, 3.654, 6.705], [4.429, 10.064, 12.164], [0.705, 1.434, 9.324], [4.382, 4.234, 10.282], [0.493, 5.216, 5.009], [5.38, 6.222, 12.71], [6.892, 3.44, 6.869], [7.189, 2.118, 13.167], [9.544, 8.254, 7.965], [1.056, 6.641, 5.634], [7.191, 8.421, 12.022], [0.519, 10.279, 9.424], [8.224, 10.432, 14.052], [3.296, 7.754, 7.613], [2.926, 1.389, 6.488], [8.011, 1.134, 6.749], [9.874, 9.46, 16.118], [0.238, 3.554, 11.637], [10.473, 7.84, 5.452], [5.292, 7.533, 5.716], [9.605, 1.288, 6.721], [10.063, 10.273, 6.339], [5.515, 0.244, 9.371], [0.107, 3.94, 6.001], [7.954, 8.522, 5.862], [10.096, 2.412, 5.612], [5.892, 7.425, 11.83], [9.564, 5.74, 15.192], [5.578, 9.44, 20.255], [1.885, 4.065, 22.174], [8.605, 0.564, 23.556], [3.589, 4.642, 16.342], [4.604, 7.569, 21.98], [3.358, 0.566, 23.565], [6.019, 2.315, 22.455], [5.777, 5.807, 20.274], [0.085, 5.803, 16.889], [9.873, 3.991, 19.803], [9.856, 4.068, 21.97], [0.583, 2.257, 20.274], [9.855, 0.566, 21.974], [4.654, 2.319, 23.932], [0.71, 9.203, 20.345], [4.604, 0.569, 21.978], [0.772, 5.816, 22.456], [7.283, 3.829, 16.685], [1.89, 8.791, 14.934], [5.828, 2.521, 20.394], [9.853, 7.567, 21.97], [1.884, 7.568, 22.175], [5.985, 1.292, 17.986], [9.902, 2.318, 23.93], [7.462, 9.317, 23.979], [7.462, 5.812, 23.984], [4.979, 0.892, 19.661], [6.019, 9.316, 22.458], [8.3, 5.908, 12.933], [8.582, 9.635, 19.109], [2.212, 2.316, 23.991], [5.552, 7.962, 16.14], [9.909, 0.404, 19.759], [3.404, 0.558, 18.276], [2.213, 9.316, 23.99], [0.757, 0.376, 18.229], [3.357, 7.566, 23.567], [7.134, 0.566, 22.164], [4.604, 4.073, 21.98], [1.884, 0.566, 22.177], [0.506, 5.711, 20.275], [0.771, 2.315, 22.459], [5.819, 7.398, 18.046], [7.826, 2.039, 17.068], [3.356, 2.503, 19.935], [9.903, 9.312, 23.93], [8.608, 7.562, 23.556], [4.295, 4.311, 19.979], [7.461, 2.313, 23.979], [1.958, 1.932, 18.668], [1.528, 7.405, 19.77], [0.77, 9.315, 22.458], [8.599, 8.647, 17.457], [7.134, 4.066, 22.165], [2.521, 2.801, 17.012], [3.188, 6.047, 19.981], [6.46, 1.255, 15.494], [7.131, 7.564, 22.172], [3.357, 4.066, 23.566], [9.903, 5.813, 23.927], [8.607, 4.063, 23.555], [4.364, 3.374, 15.114], [8.904, 1.954, 18.83], [4.654, 5.816, 23.942], [0.15, 4.107, 17.914], [2.211, 5.816, 23.986], [4.782, 7.616, 19.788], [7.108, 9.209, 16.438], [8.128, 4.576, 19.61], [4.656, 9.318, 23.936], [6.017, 5.813, 22.463], [3.198, 5.391, 11.855], [0.512, 2.119, 10.786], [0.705, 5.03, 11.223], [3.133, 8.396, 18.974], [1.649, 4.996, 15.807], [8.949, 5.721, 11.008], [7.142, 6.858, 15.104], [4.48, 6.285, 15.743], [6.928, 5.387, 18.158], [0.85, 2.781, 15.405], [9.225, 1.562, 12.699], [4.396, 1.268, 16.305], [4.722, 4.456, 18.032], [0.583, 3.039, 13.143], [9.386, 2.035, 15.734], [2.158, 9.314, 17.078], [0.982, 7.394, 17.803], [6.427, 4.414, 14.268], [8.802, 6.677, 17.657]]}, "structure_after_r2SCAN": {"cell_angstrom": [10.5, 10.5, 29.0], "elements": "Si Si O O Si O Si O Si Si O O O O O O Si O O Si O O Si O O O O O Si O O O O Si O O Si Si O O Si O Si Si O O Si Si O O O O O O Si O O O O O O O Si O O Si O Si Si O O Si O O O Hf Hf O Hf Hf O Hf Hf O O O O O O Hf O O O O O O O O O Hf Hf O O O Hf Hf O O O Hf O O O O Hf O Hf O O Hf Hf O Hf Hf Hf Hf O O O O O Hf O Hf O O O O O Hf O O O Hf Sr O O O O Y O O Y Y Y Y O O O Y O Sr O", "tags": "1010111100011110001000011011000000011001111000111010100111000110000100011122122211121221221112212221211211121222212111221211212111222211212111221111111111111111111", "positions_angstrom": [[6.704, 0.87, 13.675], [3.743, 7.962, 6.049], [0.162, 10.507, 13.469], [6.683, 7.696, 7.944], [8.53, 6.842, 14.092], [1.195, 7.793, 9.4], [7.896, 9.393, 10.797], [2.704, 5.645, 9.07], [7.82, 4.75, 7.102], [2.595, 2.684, 7.378], [5.491, 1.182, 6.215], [2.825, 10.32, 12.552], [9.11, 3.711, 11.442], [8.672, 0.22, 11.091], [6.713, 9.67, 9.674], [7.615, 5.301, 8.62], [2.109, 6.927, 8.358], [10.08, 1.79, 8.215], [6.468, 6.722, 10.379], [6.416, 6.373, 8.828], [4.412, 10.348, 8.177], [3.906, 3.559, 7.698], [4.159, 0.345, 6.641], [9.202, 8.34, 10.361], [4.574, 8.525, 11.553], [9.396, 4.462, 6.939], [5.412, 10.458, 13.214], [4.673, 0.498, 10.706], [6.806, 7.455, 6.332], [1.114, 6.364, 7.226], [6.284, 1.548, 8.712], [2.072, 2.208, 8.815], [2.573, 7.153, 5.197], [4.028, 4.717, 8.819], [5.128, 5.672, 8.166], [2.15, 1.085, 14.836], [10.401, 8.774, 9.286], [6.64, 1.864, 7.146], [7.368, 5.939, 6.077], [4.189, 9.772, 15.855], [1.814, 10.303, 13.874], [9.34, 8.197, 13.663], [9.468, 9.663, 14.31], [9.496, 8.738, 6.404], [3.752, 9.564, 5.749], [1.523, 3.654, 6.705], [4.343, 10.08, 12.016], [0.709, 1.425, 9.308], [4.393, 4.228, 10.276], [0.493, 5.216, 5.009], [5.361, 6.323, 12.687], [6.892, 3.44, 6.869], [7.079, 2.049, 12.655], [9.544, 8.254, 7.965], [1.056, 6.641, 5.634], [7.121, 8.533, 11.956], [0.55, 10.277, 9.396], [8.138, 10.524, 13.797], [3.296, 7.754, 7.613], [2.926, 1.389, 6.488], [8.011, 1.134, 6.749], [9.693, 9.541, 15.897], [0.25, 3.658, 11.477], [10.473, 7.84, 5.452], [5.292, 7.533, 5.716], [9.605, 1.288, 6.721], [10.063, 10.273, 6.339], [5.526, 0.25, 9.341], [0.107, 3.94, 6.001], [7.954, 8.522, 5.862], [10.096, 2.412, 5.612], [5.854, 7.49, 11.756], [9.551, 5.862, 14.875], [5.625, 9.718, 19.802], [1.916, 4.352, 21.698], [8.635, 0.851, 23.08], [3.596, 4.949, 15.878], [4.634, 7.856, 21.504], [3.388, 0.853, 23.089], [6.049, 2.602, 21.979], [5.856, 6.083, 19.78], [0.146, 6.055, 16.527], [9.907, 4.258, 19.356], [9.886, 4.355, 21.494], [0.579, 2.525, 19.813], [9.885, 0.854, 21.497], [4.684, 2.606, 23.456], [0.779, 9.494, 19.836], [4.634, 0.856, 21.502], [0.802, 6.103, 21.979], [7.322, 3.994, 16.264], [1.802, 8.955, 14.695], [5.836, 2.798, 19.907], [9.883, 7.854, 21.494], [1.915, 7.855, 21.699], [5.962, 1.508, 17.55], [9.933, 2.605, 23.454], [7.493, 9.604, 23.503], [7.492, 6.099, 23.508], [4.963, 1.152, 19.248], [6.049, 9.603, 21.981], [8.199, 6.061, 12.702], [8.573, 9.873, 18.731], [2.242, 2.603, 23.515], [5.512, 8.322, 15.724], [9.94, 0.645, 19.282], [3.372, 0.841, 17.919], [2.243, 9.604, 23.514], [0.756, 0.746, 17.72], [3.387, 7.853, 23.091], [7.164, 0.853, 21.688], [4.634, 4.36, 21.504], [1.914, 0.853, 21.701], [0.542, 5.974, 19.784], [0.802, 2.602, 21.983], [6.137, 7.815, 17.628], [7.792, 2.186, 16.633], [3.347, 2.835, 19.505], [9.934, 9.599, 23.454], [8.638, 7.849, 23.08], [4.393, 4.566, 19.493], [7.491, 2.6, 23.502], [1.969, 2.279, 18.232], [1.626, 7.647, 19.35], [0.801, 9.602, 21.982], [8.259, 8.804, 17.17], [7.165, 4.353, 21.689], [2.666, 3.072, 16.555], [3.27, 6.297, 19.52], [6.349, 1.653, 15.028], [7.161, 7.851, 21.696], [3.387, 4.353, 23.09], [9.933, 6.1, 23.451], [8.637, 4.35, 23.078], [4.284, 3.941, 14.383], [8.913, 2.164, 18.327], [4.684, 6.104, 23.466], [0.272, 4.265, 17.457], [2.241, 6.104, 23.51], [4.884, 7.889, 19.342], [6.995, 9.678, 15.988], [8.153, 4.771, 19.109], [4.686, 9.605, 23.46], [6.047, 6.1, 21.987], [3.339, 5.03, 12.201], [0.457, 2.159, 10.725], [0.666, 5.101, 10.939], [3.237, 8.664, 18.571], [1.653, 5.235, 15.37], [8.994, 5.806, 10.827], [7.169, 7.104, 14.941], [4.28, 6.77, 15.636], [6.992, 5.626, 17.652], [0.796, 3.017, 15.15], [9.217, 1.672, 12.559], [4.341, 1.466, 15.94], [4.801, 4.694, 17.532], [0.738, 3.238, 12.955], [9.269, 2.221, 15.123], [2.12, 9.577, 16.781], [1.123, 7.583, 17.406], [6.655, 4.286, 13.846], [8.894, 6.888, 17.301]]}, "run_times": ["melt and quench of 2 cells with the learned potential PET-MAD, 64 runs (163 atoms): 2,223 to 6,086 s each on 4 vCPUs (AMD EPYC, Intel Xeon).", "r²SCAN relaxation, 128 runs (163 atoms): 107 to 1,267 s each on 16 vCPUs (AMD EPYC, Intel Xeon).", "HSE06 single point, 4 runs (163 atoms): 440 to 743 s each on 16 vCPUs (AMD EPYC)."]}